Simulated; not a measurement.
{"formula": "Sr3ZnAl4", "space_group": "Pmmn", "property": "orbital make-up of the electronic states", "method": {"name": "r²SCAN, with Löwdin's projections of the states", "program": "our DFT code", "known_error": "In our tests on 61 crystals, our DFT code and VASP agreed within 0.05 eV on a centre and 1 point on a share nine times in ten, but another choice of orbitals often changes a share by 10 to 60% of itself, and typically moves a centre by 0.1 eV, or by 0.3 for an early metal's d and 0.7 for a metal's p."}, "notes": ["Our DFT code projects the states on free atoms' orbitals, made orthogonal by Löwdin's method, and our own script averages over energy, so counts and shares are approximate.", "A shell's centre is the mean energy of the middle 80% of its filled states, over all its element's atoms, and its marks are the means around their 10% and 90% points. Its count includes its share of the bonds, so a formally empty shell has one too.", "In our tests against measurement (in arXiv:1505.05245 and arXiv:2007.11150), r²SCAN put the d states of Zn and Cd 1.6 to 3.2 eV too high.", "Energies are from the Fermi level, and states are counted down to −17 eV. A shell may have gaps between its marks, so its centre is a mean and needn't be a level. Weight in a distant band can pull a mark far out, and the centre too.", "Densities of states are of both spins, and are converged to about 5%, except beside narrow peaks and in dips. Those at the Fermi level are averaged over about 0.1 eV, so beside a steep edge they take in its tail.", "The rest of the states lies in shells that aren't named, such as most elements' outer s, or in no orbital, as between the atoms. Most metals' empty p shells aren't projected on, so their neighbours' counts and shares take in part of that weight.", "The empty d shell of Sr is projected on for the shares, and not for the counts.", "The d shell of Sr is wide enough to take in part of the neighbours' states, so its weight at the Fermi level can be too high."], "values": {"filled_shells": {"Zn 3d": {"electrons_per_atom": 10.0, "centre_eV": -7.55, "lower_mark_eV": -7.7, "upper_mark_eV": -7.4}, "Al 3p": {"electrons_per_atom": 2.8, "centre_eV": -2.11, "lower_mark_eV": -5.6, "upper_mark_eV": -0.6}}, "states_at_the_fermi_level_per_eV_per_atom": 0.24, "mean_states_per_eV_per_atom_in_ranges_from_the_fermi_level": {"−1.5 to 0 eV": 0.56, "−0.3 to 0 eV": 0.18, "0 to 0.3 eV": 0.48, "0 to 1.5 eV": 0.48}, "shares_at_the_fermi_level_percent": {"Sr 4d": 48, "Al 3p": 40, "the rest": 12}, "states_at_the_fermi_level_per_eV_per_atom_of_its_element": {"Sr 4d": 0.3, "Zn 3d": 0.005, "Al 3p": 0.19}}, "structure": {"origin_choice": 2, "cell": {"a": 5.919, "b": 12.302, "c": 6.164}, "sites": [["Sr", "2a", 0.25, 0.25, 0.033], ["Sr", "4e", 0.25, 0.5067, 0.6931], ["Zn", "2b", 0.25, 0.75, 0.8204], ["Al", "4e", 0.25, 0.6377, 0.1878], ["Al", "4f", 0.0057, 0.25, 0.5269]], "relaxed_in": "r²SCAN", "starting_structure": "a calculated one from the Alexandria database"}, "ground_state": {"method": "r²SCAN", "program": "our DFT code", "energy_above_hull_meV_per_atom": 14, "magnetic_order": "none"}, "notes_on_the_results": {"notes": ["Within 1.5 eV of the Fermi level the density of states, per eV and atom and averaged over about 0.1 eV, is highest (0.87) at −0.75 eV. It stays above half of that from −2.08 to −0.43 eV, which reaches beyond those 1.5 eV. Within 1.5 eV of the Fermi level it is lowest (0.18) at −0.20 eV."]}, "run_times": {"this_property": ["Our DFT code, r²SCAN single point with density of states, 2 runs (16 atoms, 108 k-points, 726-point k-mesh for the density of states): 28 to 48 s each on 16 vCPUs (AMD EPYC).", "Of these, the runs added for the analysis of the shells (methods run: r²SCAN) used 13 vCPU-minutes.", "Of these, the runs added for the analysis of the Fermi level (methods run: r²SCAN) used 7.5 vCPU-minutes.", "A calculation may also rest on runs that weren't added for it."]}}